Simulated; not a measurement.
{"material": "amorphous SiO₂/largely crystalline HfO₂ with an oxide layer of 50% Gd and 50% Tm", "family": "dipole layers between amorphous silica and largely crystalline hafnia", "design": {"dopant": "Tm", "codopant": "Gd", "share": 50}, "added_cations_1e14_per_cm2": {"Gd": 3.63, "Tm": 3.63}, "method": "Learned potentials made this structure. NEP89 quenched the two films, and PET-MAD relaxed them, and then, with every mass set to 25 u, melted the middle of the stack at 5000 K, held it at 3200 K for 4.5 ps, cooled it to 1400 K in 9 ps and then to 100 K, and relaxed it. r²SCAN in VASP at 420 eV (PAW, Γ point, dipole correction) then relaxed it for up to 12 steps, towards 0.12 eV/Å. Atoms tagged 0 stayed where the potentials put them, and those tagged 2 moved as one body. A threshold shift is the vacuum step of a blank, which is the same stack with a layer of HfO₂, less this stack's. The learned potential is poor for open 4f shells, so it melted Y in place of Gd, and only the DFT relaxation tells the two apart. There Gd is trivalent, with its 4f electrons held in the core, so their levels are left out of the gap. The learned potential is poor for open 4f shells, so it melted Lu in place of Tm, and only the DFT relaxation tells the two apart. There Tm is trivalent, with its 4f electrons held in the core, so their levels are left out of the gap. Our DFT code has no PAW file of Eu, Gd or Yb with 4f in the core, so VASP calculated these cells. The undoped ones are our DFT code's.", "check_against_measurements": "This method missed its check: for six elements, differences between mean shifts were 0.32 V off, where 0.25 was allowed and predicting no change gives 0.44. That supports a large change's direction, and not its size. The other quantities are unchecked. Measured with Gd alone, in other stacks: about −0.35 V from a cap of unknown dose, though +0.11 V without the gate's silicon overlayer (Caraveo-Frescas et al., Applied Physics Letters, 2012). No measured shift was compared for Tm.", "limits": "There is no silicon channel, gate metal or fixed charge, and the layer was put at the interface by hand. The potentials have no explicit long-range electrostatics. PET-MAD's energies favour large dipoles more than r²SCAN's do, so it probably exaggerates differences between layers. The slab's free faces can set its gap. The melt's height is fixed by an assumed volume for each oxide, which the added thickness mostly repeats.", "note": "This is one small glass. Its step scatters from glass to glass by 0.6 to 1.2 V, depending on the layer, so only the mean of many is a prediction. A state's shares are of its weight inside VASP's PAW spheres, and another division would give other shares.", "caution": "Some of these results are doubtful; see the notes after them.", "zero_of_the_shifts": "The blank only adds HfO₂ to HfO₂, which should shift nothing, yet its vacuum step lies 0.26 ± 0.05 V from that of the stack with no layer, for an unknown cause. So the zero of these shifts is unsure by about that much, and those from the blank were mostly more negative than the measured ones.", "threshold_shift_of_all_cells_V": {"mean": -0.281, "standard_error": 0.082, "cells": 128, "mean_from_the_stack_with_no_layer": -0.016}, "r2SCAN": {"vacuum_step_hafnia_less_silica_eV": -0.682, "slab_gap_eV": 3.549, "highest_filled_state_shares": {"O": 0.93, "Si": 0.0, "Hf": 0.06, "Gd": 0.01, "Tm": 0.01}, "lowest_empty_state_shares": {"O": 0.46, "Si": 0.29, "Hf": 0.19, "Gd": 0.04, "Tm": 0.03}, "threshold_shift_V": -0.992, "largest_force_left_eV_per_angstrom": 0.208, "dopants": {"Gd": {"effective_coordination_number": 4.96, "oxygen_bond_angstrom": 2.264, "share_of_its_oxygens_on_Si": 0.5, "share_of_its_oxygens_on_Hf": 0.44}, "Tm": {"effective_coordination_number": 5.2, "oxygen_bond_angstrom": 2.203, "share_of_its_oxygens_on_Si": 0.35, "share_of_its_oxygens_on_Hf": 0.53}}, "Si_O_Si_bridges": 40, "oxygens_on_one_Si": 15, "O_O_bonds": 0}, "structure_from_the_learned_potentials": {"cell_angstrom": [10.5, 10.5, 29.0], "elements": "O O O Si O O O Si Si Si O O O O Si O O O O O O O O O O Si Si O O O Si Si O Si O O Si O O O Si Si Si O Si O O Si O O O O O O O O Si O Si O O Si Si O Si O Si Si O Si O O O Hf O O Hf O O Hf O O O Hf O O Hf Hf Hf O O Hf Hf O O O Hf Hf O O O O O O O Hf O Hf Hf Hf O O O O O O O Hf O O Hf O O Hf O Hf O O O Hf Hf O Hf O O O O O O O O Hf Hf O Gd O Tm O Tm Tm Gd O Gd O Tm Gd O O O O O O O O", "tags": "10011101101011011000001010011010111000100000101001110010001011000011011122122111111212222111221121222212211112121222111122112111111121211222212111111111111111111111", "positions_angstrom": [[9.535, 1.625, 12.902], [8.244, 7.063, 5.026], [1.873, 1.411, 6.845], [3.67, 4.066, 12.053], [2.07, 3.569, 15.454], [2.453, 6.37, 10.02], [1.326, 9.439, 7.114], [7.855, 6.229, 10.967], [9.862, 2.452, 9.507], [7.905, 9.722, 8.321], [7.525, 4.716, 11.551], [9.821, 8.393, 6.304], [6.913, 9.763, 9.554], [2.875, 3.064, 13.031], [4.308, 3.884, 6.234], [2.431, 1.011, 14.585], [5.89, 3.324, 9.87], [9.495, 9.501, 8.65], [7.973, 9.884, 5.11], [5.726, 4.216, 5.51], [7.394, 2.097, 5.378], [3.8, 10.243, 7.339], [7.089, 2.132, 11.983], [7.485, 3.846, 7.427], [7.682, 5.992, 9.328], [7.238, 3.66, 5.814], [0.405, 1.994, 6.594], [0.888, 1.95, 10.091], [9.364, 6.644, 11.389], [1.698, 5.361, 7.581], [4.499, 7.712, 15.446], [2.68, 9.256, 7.962], [3.44, 3.744, 10.461], [1.618, 0.578, 10.432], [8.896, 1.444, 10.331], [7.784, 0.582, 7.44], [1.443, 4.853, 6.05], [3.001, 4.612, 5.54], [5.232, 3.72, 12.406], [8.394, 4.509, 5.036], [8.338, 4.94, 8.285], [3.43, 1.327, 7.234], [1.965, 6.646, 8.52], [0.536, 7.417, 8.577], [10.302, 6.659, 12.746], [4.382, 4.26, 7.838], [9.286, 3.979, 9.359], [0.031, 8.687, 7.706], [7.431, 8.528, 7.282], [2.235, 10.011, 9.406], [3.294, 8.82, 15.176], [5.614, 7.905, 14.307], [0.649, 3.451, 5.957], [0.347, 5.81, 5.247], [7.786, 10.185, 12.356], [4.195, 2.248, 6.147], [9.213, 5.822, 5.562], [9.158, 5.789, 7.189], [6.486, 3.521, 11.383], [9.852, 1.128, 5.714], [3.661, 8.22, 11.675], [2.986, 2.552, 14.6], [8.248, 0.815, 5.886], [3.086, 7.684, 7.901], [8.273, 8.459, 5.867], [10.147, 2.132, 7.989], [2.706, 6.909, 11.556], [4.395, 3.342, 9.205], [3.798, 1.894, 8.706], [8.428, 1.114, 11.893], [1.736, 0.172, 11.904], [6.855, 7.318, 11.57], [9.178, 1.054, 21.699], [5.254, 9.891, 22.4], [10.317, 5.176, 13.338], [3.98, 2.748, 23.597], [5.453, 6.212, 22.087], [7.651, 9.443, 20.758], [9.569, 7.787, 21.195], [2.182, 4.118, 19.824], [7.53, 3.298, 14.7], [9.672, 3.501, 16.331], [6.45, 10.474, 15.29], [2.873, 7.774, 23.343], [10.225, 9.607, 19.607], [1.086, 4.424, 21.904], [5.347, 2.678, 22.057], [7.807, 1.012, 23.235], [0.416, 6.42, 21.887], [9.766, 7.774, 13.832], [6.032, 4.522, 17.752], [7.175, 0.732, 19.683], [2.633, 4.427, 23.206], [3.434, 9.729, 23.792], [8.895, 3.911, 21.412], [7.39, 6.631, 21.024], [0.015, 2.622, 22.164], [3.491, 0.359, 19.641], [6.053, 8.16, 22.888], [6.902, 5.999, 23.584], [3.84, 4.331, 21.561], [6.368, 4.397, 21.68], [3.366, 5.616, 12.309], [8.767, 9.532, 23.197], [1.179, 8.369, 22.434], [9.902, 7.57, 16.001], [0.673, 2.756, 20.085], [5.899, 10.076, 17.105], [7.053, 4.754, 19.713], [8.028, 7.633, 22.758], [7.594, 9.565, 18.216], [9.176, 2.681, 23.716], [4.477, 2.525, 15.276], [1.502, 2.757, 23.769], [1.604, 6.183, 23.648], [1.157, 0.765, 22.228], [2.838, 7.007, 17.976], [8.19, 7.939, 19.505], [0.878, 8.985, 17.069], [4.957, 0.218, 12.728], [10.265, 9.862, 21.635], [3.907, 7.801, 21.685], [0.906, 6.338, 15.914], [4.877, 6.3, 18.119], [6.191, 0.068, 23.974], [2.304, 5.231, 16.594], [6.098, 2.747, 19.906], [1.134, 4.348, 18.1], [5.174, 8.121, 16.948], [1.289, 7.864, 18.828], [10.139, 2.927, 18.186], [2.285, 9.373, 19.645], [7.94, 4.325, 23.082], [3.582, 4.599, 18.183], [6.47, 0.95, 21.67], [9.732, 7.494, 18.171], [7.018, 6.63, 18.51], [6.701, 2.764, 23.565], [9.332, 6.057, 23.094], [3.857, 0.952, 21.721], [4.058, 6.04, 23.606], [9.709, 10.221, 17.719], [2.733, 1.148, 23.368], [3.252, 2.356, 19.408], [9.726, 3.329, 14.187], [0.575, 1.15, 17.295], [4.822, 2.779, 17.939], [4.066, 6.161, 15.824], [2.22, 10.442, 16.401], [6.112, 1.772, 14.089], [7.811, 4.704, 16.443], [1.337, 6.22, 20.097], [5.904, 9.211, 11.313], [5.122, 5.924, 20.013], [3.199, 9.812, 13.194], [7.651, 8.723, 14.236], [3.928, 0.383, 17.577], [9.054, 9.455, 15.911], [1.286, 7.226, 12.268], [5.294, 10.158, 19.822], [8.598, 4.219, 18.602], [6.394, 1.337, 17.822], [8.174, 6.704, 15.694], [8.897, 1.342, 18.762]]}, "structure_after_r2SCAN": {"cell_angstrom": [10.5, 10.5, 29.0], "elements": "O O O Si O O O Si Si Si O O O O Si O O O O O O O O O O Si Si O O O Si Si O Si O O Si O O O Si Si Si O Si O O Si O O O O O O O O Si O Si O O Si Si O Si O Si Si O Si O O O Hf O O Hf O O Hf O O O Hf O O Hf Hf Hf O O Hf Hf O O O Hf Hf O O O O O O O Hf O Hf Hf Hf O O O O O O O Hf O O Hf O O Hf O Hf O O O Hf Hf O Hf O O O O O O O O Hf Hf O Gd O Tm O Tm Tm Gd O Gd O Tm Gd O O O O O O O O", "tags": "10011101101011011000001010011010111000100000101001110010001011000011011122122111111212222111221121222212211112121222111122112111111121211222212111111111111111111111", "positions_angstrom": [[9.52, 1.516, 12.744], [8.244, 7.063, 5.026], [1.873, 1.411, 6.845], [3.63, 4.033, 12.018], [1.879, 3.42, 15.328], [2.429, 6.288, 9.996], [1.326, 9.439, 7.114], [7.84, 6.203, 10.946], [9.825, 2.437, 9.499], [7.905, 9.722, 8.321], [7.494, 4.7, 11.542], [9.821, 8.393, 6.304], [6.887, 9.764, 9.518], [2.801, 3.005, 12.934], [4.308, 3.884, 6.234], [2.364, 0.903, 14.456], [5.879, 3.333, 9.845], [9.495, 9.501, 8.65], [7.973, 9.884, 5.11], [5.726, 4.216, 5.51], [7.394, 2.097, 5.378], [3.8, 10.243, 7.339], [7.046, 2.085, 11.892], [7.485, 3.846, 7.427], [7.622, 5.977, 9.311], [7.238, 3.66, 5.814], [0.405, 1.994, 6.594], [0.833, 1.928, 10.12], [9.379, 6.594, 11.239], [1.698, 5.361, 7.581], [4.17, 7.587, 15.264], [2.68, 9.256, 7.962], [3.41, 3.747, 10.424], [1.544, 0.539, 10.436], [8.822, 1.396, 10.231], [7.784, 0.582, 7.44], [1.443, 4.853, 6.05], [3.001, 4.612, 5.54], [5.188, 3.675, 12.373], [8.394, 4.509, 5.036], [8.338, 4.94, 8.285], [3.43, 1.327, 7.234], [1.965, 6.646, 8.52], [0.536, 7.417, 8.577], [10.273, 6.589, 12.626], [4.382, 4.26, 7.838], [9.272, 3.978, 9.357], [0.031, 8.687, 7.706], [7.431, 8.528, 7.282], [2.23, 10.034, 9.387], [2.94, 8.672, 15.055], [5.197, 7.844, 14.054], [0.649, 3.451, 5.957], [0.347, 5.81, 5.247], [7.66, 10.143, 12.27], [4.195, 2.248, 6.147], [9.213, 5.822, 5.562], [9.158, 5.789, 7.189], [6.46, 3.5, 11.366], [9.852, 1.128, 5.714], [3.61, 8.166, 11.531], [2.861, 2.456, 14.487], [8.248, 0.815, 5.886], [3.086, 7.684, 7.901], [8.273, 8.459, 5.867], [10.147, 2.132, 7.989], [2.67, 6.85, 11.513], [4.386, 3.341, 9.196], [3.798, 1.894, 8.706], [8.354, 1.035, 11.793], [1.613, 0.036, 11.882], [6.898, 7.302, 11.653], [8.863, 0.924, 21.432], [4.939, 9.76, 22.133], [10.304, 5.076, 13.135], [3.666, 2.618, 23.331], [5.138, 6.081, 21.82], [7.363, 9.311, 20.507], [9.265, 7.666, 20.946], [1.915, 4.0, 19.595], [7.431, 3.143, 14.502], [9.48, 3.483, 16.169], [6.174, 10.298, 15.115], [2.559, 7.643, 23.077], [9.918, 9.452, 19.345], [0.771, 4.294, 21.638], [5.032, 2.547, 21.79], [7.493, 0.881, 22.969], [0.101, 6.29, 21.62], [9.633, 7.662, 13.686], [5.761, 4.404, 17.532], [6.9, 0.622, 19.447], [2.319, 4.296, 22.94], [3.12, 9.598, 23.526], [8.588, 3.766, 21.159], [7.097, 6.499, 20.762], [-0.3, 2.492, 21.897], [3.227, 0.276, 19.385], [5.738, 8.029, 22.622], [6.587, 5.868, 23.318], [3.525, 4.201, 21.295], [6.053, 4.266, 21.413], [3.331, 5.582, 12.301], [8.453, 9.402, 22.931], [0.864, 8.238, 22.168], [9.679, 7.467, 15.822], [0.402, 2.623, 19.847], [5.622, 9.947, 16.926], [6.754, 4.616, 19.466], [7.714, 7.502, 22.492], [7.326, 9.442, 17.982], [8.862, 2.55, 23.45], [4.359, 2.472, 15.152], [1.188, 2.626, 23.503], [1.289, 6.052, 23.381], [0.843, 0.635, 21.962], [2.53, 6.883, 17.737], [7.908, 7.805, 19.254], [0.543, 8.846, 16.862], [4.84, 0.212, 12.551], [9.95, 9.731, 21.369], [3.592, 7.671, 21.419], [0.654, 6.215, 15.657], [4.618, 6.17, 17.887], [5.876, -0.062, 23.708], [2.01, 5.131, 16.432], [5.811, 2.604, 19.663], [0.85, 4.263, 17.913], [4.89, 7.998, 16.734], [0.999, 7.739, 18.604], [9.863, 2.826, 17.996], [1.991, 9.33, 19.257], [7.625, 4.194, 22.816], [3.312, 4.495, 17.98], [6.156, 0.819, 21.404], [9.466, 7.271, 17.966], [6.726, 6.519, 18.246], [6.386, 2.633, 23.299], [9.017, 5.927, 22.828], [3.542, 0.821, 21.455], [3.744, 5.909, 23.339], [9.403, 10.142, 17.483], [2.418, 1.017, 23.101], [2.958, 2.24, 19.145], [9.701, 3.232, 14.045], [0.277, 1.053, 17.063], [4.538, 2.649, 17.643], [3.793, 6.022, 15.63], [1.92, 10.319, 16.237], [5.999, 1.631, 13.942], [7.558, 4.619, 16.197], [1.087, 6.122, 19.883], [5.79, 9.15, 11.197], [4.84, 5.816, 19.772], [3.14, 9.696, 13.112], [7.38, 8.484, 14.05], [3.672, 0.308, 17.332], [8.789, 9.332, 15.7], [1.26, 7.198, 12.223], [5.022, 10.04, 19.521], [8.309, 4.083, 18.39], [6.144, 1.219, 17.575], [7.909, 6.653, 15.432], [8.611, 1.237, 18.528]]}, "notes_on_the_results": {"known_limit": "Where our DFT code holds a lanthanide's 4f shell in the core, it uses pslibrary's PAW files with an added f projector. That projector was set by agreement with VASP, so a repeat in VASP isn't wholly independent. "}, "run_times": ["melt and quench of 2 cells with the learned potential PET-MAD, 64 runs (164 atoms): 3,252 to 5,712 s each on 4 vCPUs (AMD EPYC, Intel Xeon).", "r²SCAN relaxation in VASP, 128 runs (164 atoms): 1,380 to 11,804 s each on 16 vCPUs (AMD EPYC, Intel Xeon).", "HSE06 single point in VASP, 4 runs (164 atoms): 1,364 to 2,276 s each on 16 vCPUs (AMD EPYC)."]}